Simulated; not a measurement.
{"formula": "CuInW2O8", "space_group": "C2/c", "property": "orbital make-up of the electronic states", "method": {"name": "r²SCAN, with Löwdin's projections of the states", "program": "our DFT code", "known_error": "In our tests on 61 crystals, our DFT code and VASP agreed within 0.05 eV on a centre and 1 point on a share nine times in ten, but another choice of orbitals often changes a share by 10 to 60% of itself, and typically moves a centre by 0.1 eV, or by 0.3 for an early metal's d and 0.7 for a metal's p."}, "notes": ["Our DFT code projects the states on free atoms' orbitals, made orthogonal by Löwdin's method, and our own script averages over energy, so counts and shares are approximate.", "A shell's centre is the mean energy of the middle 80% of its filled states, over all its element's atoms, and its marks are the means around their 10% and 90% points. Its count includes its share of the bonds, so a formally empty shell has one too.", "What a shell has below the lowest energy that is counted, as in the 2s bands of N, O and F, is left out, so its count can be short.", "Energies are from the valence-band top, and states are counted down to −12 eV, or −17 for In 5s. A shell may have gaps between its marks, so its centre is a mean and needn't be a level. Weight in a distant band can pull a mark far out, and the centre too.", "The shares of the highest filled and the lowest empty state are means over any states that are degenerate with them. Those within 0.3 eV can differ, since a flatter band nearby can outweigh that state.", "The rest of the states lies in shells that aren't named, such as most elements' outer s, or in no orbital, as between the atoms. Most metals' empty p shells aren't projected on, so their neighbours' counts and shares take in part of that weight.", "These states are calculated without spin–orbit coupling, which would split In 5p and W 5d.", "The remaining notes are on the crystal's structure and ground state.", "r²SCAN puts Cu's and Ag's filled d levels too high, so such a compound's gap is typically 0.8 to 1.5 eV too narrow, and can close."], "structure": {"cell": {"a": 9.583, "b": 11.667, "c": 4.97, "beta": 91.46}, "sites": [["Cu", "4e", 0, 0.1554, 0.25], ["In", "4e", 0, 0.6619, 0.25], ["W", "8f", 0.2412, 0.0883, 0.7474], ["O", "8f", 0.1187, 0.1877, 0.5963], ["O", "8f", 0.1292, 0.3178, 0.1024], ["O", "8f", 0.1454, 0.4474, 0.5618], ["O", "8f", 0.1419, 0.0502, 0.0563]], "relaxed_in": "r²SCAN", "starting_structure": "a measured one from the Crystallography Open Database"}, "values": {"filled_shells": {"Cu 3d": {"electrons_per_atom": 9.6, "centre_eV": -0.82, "lower_mark_eV": -2.7, "upper_mark_eV": -0.3}, "In 5s": {"electrons_per_atom": 0.5, "centre_eV": -7.94, "lower_mark_eV": -8.9, "upper_mark_eV": -4.6}, "In 5p": {"electrons_per_atom": 0.7, "centre_eV": -6.55, "lower_mark_eV": -8.1, "upper_mark_eV": -4.1}, "W 5d": {"electrons_per_atom": 3.1, "centre_eV": -6.6, "lower_mark_eV": -8.2, "upper_mark_eV": -3.2}, "O 2p": {"electrons_per_atom": 4.9, "centre_eV": -5.18, "lower_mark_eV": -7.7, "upper_mark_eV": -3.3}}, "shares_within_0.3_eV_of_the_valence_band_top_percent": {"Cu 3d": 75, "O 2p": 14, "W 5d": 7, "the rest": 3}, "shares_within_0.3_eV_of_the_conduction_band_bottom_percent": {"W 5d": 61, "O 2p": 18, "In 5s": 10, "Cu 3d": 3, "In 5p": 1, "the rest": 7}, "shares_of_the_highest_filled_state_percent": {"Cu 3d": 76, "O 2p": 18, "W 5d": 3, "the rest": 3}, "shares_of_the_lowest_empty_state_percent": {"W 5d": 63, "O 2p": 15, "In 5s": 12, "Cu 3d": 3, "the rest": 7}}, "ground_state": {"method": "r²SCAN", "program": "our DFT code", "energy_above_hull_meV_per_atom": 0, "magnetic_order": "none"}, "run_times": {"this_property": ["Our DFT code, r²SCAN single point with density of states (24 atoms, 96 k-points, 704-point k-mesh for the density of states): 50 s on 16 vCPUs (AMD EPYC)."]}}